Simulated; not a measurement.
{"formula": "C9H19Cl2N3O5Pt", "space_group": "P-1", "property": "electric field gradients and quadrupole couplings", "method": {"name": "r²SCAN+rVV10", "program": "dft", "known_error": "In our tests on 74 crystals, 83 quadrupole couplings of various elements lay typically 10% from the measured ones, and within 25% four times in five, though small ones can be far off."}, "notes": ["The gradients are for atoms at rest. Vzz is the tensor's principal value of largest size. A coupling is the size of eQVzz/h, for the isotope's tabulated quadrupole moment Q (Stone, IAEA, INDC(NDS)-0833, 2021). A site's number counts its element's sites in the structure's order.", "Spin–orbit coupling is left out, which can move the gradients at and beside Pt. In our tests it moved some heavy elements' by next to nothing, and Bi's in Bi₂Se₃ by over half.", "Our tests had no ²H, and no ¹⁴N in a molecule. Where water or a CH₃, NH₃ or NH₄ group turns, a measured coupling is an average, and can be far smaller.", "The remaining notes are on the crystal's structure and ground state.", "In a crystal of molecules, the gap in r²SCAN+rVV10 was typically 35 to 45% narrower than by G₀W₀ in our tests."], "caution": "Some of these results are doubtful; see the notes after them.", "values": {"sites": {"N1": {"Vzz_1e21_V_per_m2": 0.75, "asymmetry": 0.92, "isotope": "14N", "quadrupole_coupling_size_MHz": 0.368, "highest_NQR_line_MHz": 0.361}, "N2": {"Vzz_1e21_V_per_m2": -7.34, "asymmetry": 0.1, "isotope": "14N", "quadrupole_coupling_size_MHz": 3.63, "highest_NQR_line_MHz": 2.81}, "N3": {"Vzz_1e21_V_per_m2": -0.82, "asymmetry": 0.81, "isotope": "14N", "quadrupole_coupling_size_MHz": 0.405, "highest_NQR_line_MHz": 0.386}, "H1": {"Vzz_1e21_V_per_m2": 2.75, "asymmetry": 0.04, "isotope": "2H", "quadrupole_coupling_size_MHz": 0.19, "highest_NQR_line_MHz": 0.145}, "H2": {"Vzz_1e21_V_per_m2": 2.74, "asymmetry": 0.06, "isotope": "2H", "quadrupole_coupling_size_MHz": 0.189, "highest_NQR_line_MHz": 0.145}, "H3": {"Vzz_1e21_V_per_m2": 3.21, "asymmetry": 0.03, "isotope": "2H", "quadrupole_coupling_size_MHz": 0.222, "highest_NQR_line_MHz": 0.168}, "H4": {"Vzz_1e21_V_per_m2": 2.7, "asymmetry": 0.08, "isotope": "2H", "quadrupole_coupling_size_MHz": 0.187, "highest_NQR_line_MHz": 0.144}, "H5": {"Vzz_1e21_V_per_m2": 2.64, "asymmetry": 0.04, "isotope": "2H", "quadrupole_coupling_size_MHz": 0.183, "highest_NQR_line_MHz": 0.139}, "H6": {"Vzz_1e21_V_per_m2": 2.84, "asymmetry": 0.03, "isotope": "2H", "quadrupole_coupling_size_MHz": 0.196, "highest_NQR_line_MHz": 0.149}, "H7": {"Vzz_1e21_V_per_m2": 2.81, "asymmetry": 0.02, "isotope": "2H", "quadrupole_coupling_size_MHz": 0.194, "highest_NQR_line_MHz": 0.146}, "H8": {"Vzz_1e21_V_per_m2": 2.55, "asymmetry": 0.07, "isotope": "2H", "quadrupole_coupling_size_MHz": 0.176, "highest_NQR_line_MHz": 0.136}, "H9": {"Vzz_1e21_V_per_m2": 2.71, "asymmetry": 0.07, "isotope": "2H", "quadrupole_coupling_size_MHz": 0.187, "highest_NQR_line_MHz": 0.144}, "H10": {"Vzz_1e21_V_per_m2": 2.98, "asymmetry": 0.03, "isotope": "2H", "quadrupole_coupling_size_MHz": 0.206, "highest_NQR_line_MHz": 0.156}, "H11": {"Vzz_1e21_V_per_m2": 2.71, "asymmetry": 0.07, "isotope": "2H", "quadrupole_coupling_size_MHz": 0.188, "highest_NQR_line_MHz": 0.144}, "H12": {"Vzz_1e21_V_per_m2": 2.79, "asymmetry": 0.03, "isotope": "2H", "quadrupole_coupling_size_MHz": 0.193, "highest_NQR_line_MHz": 0.146}, "H13": {"Vzz_1e21_V_per_m2": 3.17, "asymmetry": 0.02, "isotope": "2H", "quadrupole_coupling_size_MHz": 0.219, "highest_NQR_line_MHz": 0.165}, "H14": {"Vzz_1e21_V_per_m2": 2.79, "asymmetry": 0.01, "isotope": "2H", "quadrupole_coupling_size_MHz": 0.193, "highest_NQR_line_MHz": 0.145}, "H15": {"Vzz_1e21_V_per_m2": 2.77, "asymmetry": 0.08, "isotope": "2H", "quadrupole_coupling_size_MHz": 0.191, "highest_NQR_line_MHz": 0.147}, "H16": {"Vzz_1e21_V_per_m2": 2.74, "asymmetry": 0.01, "isotope": "2H", "quadrupole_coupling_size_MHz": 0.189, "highest_NQR_line_MHz": 0.142}, "H17": {"Vzz_1e21_V_per_m2": 2.81, "asymmetry": 0.01, "isotope": "2H", "quadrupole_coupling_size_MHz": 0.194, "highest_NQR_line_MHz": 0.146}, "H18": {"Vzz_1e21_V_per_m2": 2.75, "asymmetry": 0.06, "isotope": "2H", "quadrupole_coupling_size_MHz": 0.19, "highest_NQR_line_MHz": 0.145}, "H19": {"Vzz_1e21_V_per_m2": 2.78, "asymmetry": 0.02, "isotope": "2H", "quadrupole_coupling_size_MHz": 0.192, "highest_NQR_line_MHz": 0.145}, "Pt": {"Vzz_1e21_V_per_m2": null}, "C1": {"Vzz_1e21_V_per_m2": 3.4, "asymmetry": 0.13}, "C2": {"Vzz_1e21_V_per_m2": 3.45, "asymmetry": 0.58}, "C3": {"Vzz_1e21_V_per_m2": 1.76, "asymmetry": 0.48}, "C4": {"Vzz_1e21_V_per_m2": 3.48, "asymmetry": 0.77}, "C5": {"Vzz_1e21_V_per_m2": 3.19, "asymmetry": 0.09}, "C6": {"Vzz_1e21_V_per_m2": -0.71, "asymmetry": 0.66}, "C7": {"Vzz_1e21_V_per_m2": -0.79, "asymmetry": 0.34}, "C8": {"Vzz_1e21_V_per_m2": -1.46, "asymmetry": 0.72}, "C9": {"Vzz_1e21_V_per_m2": 3.76, "asymmetry": 0.64}, "O1": {"Vzz_1e21_V_per_m2": -12.8, "asymmetry": 0.57, "isotope": "17O", "quadrupole_coupling_size_MHz": 7.94, "highest_NQR_line_MHz": 2.26}, "O2": {"Vzz_1e21_V_per_m2": 12.7, "asymmetry": 0.45, "isotope": "17O", "quadrupole_coupling_size_MHz": 7.86, "highest_NQR_line_MHz": 2.27}, "O3": {"Vzz_1e21_V_per_m2": -14.1, "asymmetry": 0.12, "isotope": "17O", "quadrupole_coupling_size_MHz": 8.72, "highest_NQR_line_MHz": 2.61}, "O4": {"Vzz_1e21_V_per_m2": -13.5, "asymmetry": 0.29, "isotope": "17O", "quadrupole_coupling_size_MHz": 8.35, "highest_NQR_line_MHz": 2.46}, "O5": {"Vzz_1e21_V_per_m2": 12.3, "asymmetry": 0.51, "isotope": "17O", "quadrupole_coupling_size_MHz": 7.63, "highest_NQR_line_MHz": 2.19}, "Cl1": {"Vzz_1e21_V_per_m2": 26.8, "asymmetry": 0.05, "Vzz_axis": "towards a neighbouring Pt", "isotope": "35Cl", "quadrupole_coupling_size_MHz": 53.0, "highest_NQR_line_MHz": 26.5}, "Cl2": {"Vzz_1e21_V_per_m2": 27.0, "asymmetry": 0.1, "Vzz_axis": "towards a neighbouring Pt", "isotope": "35Cl", "quadrupole_coupling_size_MHz": 53.3, "highest_NQR_line_MHz": 26.7}}}, "structure": {"cell": {"a": 7.986, "b": 10.053, "c": 10.147, "alpha": 98.35, "beta": 104.53, "gamma": 106.92}, "sites": [["N", "2i", 0.0224, 0.2901, 0.0145], ["N", "2i", 0.1974, 0.9051, 0.4195], ["N", "2i", 0.2166, 0.9658, 0.9356], ["H", "2i", 0.0022, 0.7791, 0.0793], ["H", "2i", 0.0082, 0.7147, 0.2841], ["H", "2i", 0.0585, 0.3917, -0.0005], ["H", "2i", 0.1014, 0.7052, 0.46], ["H", "2i", 0.1022, 0.9794, 0.8722], ["H", "2i", 0.135, 0.2818, 0.0846], ["H", "2i", 0.1468, 0.4939, 0.6095], ["H", "2i", 0.2067, 0.1012, 0.3809], ["H", "2i", 0.237, 0.7139, 0.3441], ["H", "2i", 0.2399, 0.0171, 0.0372], ["H", "2i", 0.2408, 0.9353, 0.6357], ["H", "2i", 0.2865, 0.3003, 0.6282], ["H", "2i", 0.3289, 0.0183, 0.9083], ["H", "2i", 0.3393, 0.5986, 0.5692], ["H", "2i", 0.364, 0.0844, 0.5811], ["H", "2i", 0.3491, 0.4481, 0.2841], ["H", "2i", 0.4024, 0.3723, 0.5119], ["H", "2i", 0.4346, 0.9326, 0.5833], ["H", "2i", 0.4144, 0.5749, 0.1831], ["Pt", "2i", 0.2009, 0.7581, 0.9171], ["C", "2i", 0.1322, 0.75, 0.3738], ["C", "2i", 0.1498, 0.9855, 0.3339], ["C", "2i", 0.2938, 0.5193, 0.6275], ["C", "2i", 0.309, 0.5006, 0.8736], ["C", "2i", 0.3157, 0.9682, 0.5628], ["C", "2i", 0.3732, 0.3977, 0.6102], ["C", "2i", 0.4218, 0.5718, 0.7856], ["C", "2i", 0.463, 0.5164, 0.2573], ["C", "2i", 0.4827, 0.2678, 0.1699], ["O", "2i", 0.0483, 0.9379, 0.2109], ["O", "2i", 0.1906, 0.554, 0.9102], ["O", "2i", 0.3138, 0.3864, 0.8989], ["O", "2i", 0.322, 0.2139, 0.1686], ["O", "2i", 0.4268, 0.8164, 0.8549], ["Cl", "2i", 0.0012, 0.6973, 0.6907], ["Cl", "2i", 0.3985, 0.8247, 0.1443]], "relaxed_in": "r²SCAN+rVV10", "starting_structure": "a measured one from the Crystallography Open Database"}, "ground_state": {"method": "r²SCAN+rVV10", "program": "dft", "energy_above_hull_meV_per_atom": 198, "magnetic_order": "none"}, "notes_on_the_results": {"notes": ["In 10²¹ V/m², Vzz comes out as +13.8 (asymmetry 0.18) at Pt. That isn't given as a value, since it's what is left of large parts that cancel, on which our codes have disagreed.", "By Löwdin's projections, Cl1's p orbital along the axis of Vzz holds 1.53 electrons, and the two across it 1.96 each on average; Cl2's p orbital along the axis of Vzz holds 1.52 electrons, and the two across it 1.96 each on average. These counts move charge from anions to cations, so they compare only between sites with like neighbours, and to about 0.03 electron. In our tests such counts followed large changes of a gradient, but not always those of about 10%.", "Where the asymmetry is near 1, Vzz's sign and axis say little."]}, "run_times": {"this_property": ["r²SCAN+rVV10 single point with electric field gradients (78 atoms, 60 k-points): 63 s on 16 vCPUs (Intel Xeon).", "r²SCAN+rVV10 single point (78 atoms, 60 k-points): 80 s on 16 vCPUs (Intel Xeon).", "Together these used 38 vCPU-minutes."]}}